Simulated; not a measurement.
{"material": "Hf0.5Zr0.5O2 with Ce on 12.5% of the cation sites, stress-free", "series": ["Hf0.5Zr0.5O2 with 4 X on cation sites, in a cell of 32 formula units, stress-free: the element X changes", "Hf0.5Zr0.5O2 with n Ce on cation sites, in a cell of 32 formula units, stress-free: the number n changes", "Fluorite oxides with 4 Ce on cation sites, in a cell of 32 formula units, stress-free: the host changes"], "method": "Plane-wave PAW DFT in our DFT code, with static nuclei, in a neutral periodic cell of 32 formula units, Hf14Zr14Ce4O64. Structures were searched with the learned potential PET-MAD, which also proposed the steps, and relaxed on r²SCAN+rVV10's forces at the k-point (¼, ¼, ¼). Values in r²SCAN, PBEsol and LDA are each relaxed again in that functional, on its own lattice, and HSE06's are single points on the r²SCAN+rVV10 structures. Energies, gaps and charges are taken on four k-points that include Γ, after a search for lower electronic states, which also tries spin in the main method, and in the others if the gap is narrow. A gap is between the last filled and the first empty level there, a defect's included. The smooth cutoff is centred at 570 eV, or 510 eV in HSE06. The cell's edges are free and its angles held. The polar phase's long axis is a, its polar and spacer layers alternate along b, and its polar axis is c. Space groups are those of the pure oxides. The starting state was tested for a plateau by relaxing its atoms further, towards 0.001 eV/Å, and then its cell if they moved, and any fall of over 0.5 meV per formula unit was kept. The reversed states and any minimum on a route weren't tested so. The cations are in one fixed quasi-random arrangement. Coordinations are Hoppe's effective ones, with their weighted bond lengths. The dopants' and vacancies' sites aren't searched again in the reversed state, so it can differ in energy. Uniform reversal is a climbing elastic band on which the rows of anions along c are held in step, as is the ions' net shift along a and b. The atoms are otherwise free. A barrier is its top over the starting state. That top wasn't tested for a second unstable direction, so a lower way may lie beside it. The polarisation is half the charge that a reversal moves along c, by Berry phases. Those phases, and the images' and the reversed state's energies, are at (¼, ¼, ¼). The steepest slope is the field along c at which the band's own path would run downhill throughout. Nothing is relaxed in a field, so it only estimates the intrinsic coercive field. Real films switch by nuclei and moving walls, at lower fields. The free path holds no atoms, and its barrier depends on the cell's size. It was searched with PET-MAD, on which its way between the saddles rests. The other methods have only the saddle that is highest in the main one.", "known_errors": ["The checks against measurements give mean differences, for r²SCAN+rVV10 unless another method is named. Our marks were set beforehand. A value's is in brackets, and changes between compositions or stresses have to be within 50% of their size, with 80% going the right way.", "The polarisation by the tetragonal route, against spontaneous ones inferred from Y-doped HfO2 films: 12% off on 3 values (mark 20%). This met our marks.", "That polarisation, against √3 times the remanent one of (111) HfO2 films with Ce, Y or Zr: 2.1 times as large on 5 values (mark 20%); the changes are 46% off; 2 of 2 go the right way. This missed our marks. A remanent value counts only the part of a film that is polar and switches.", "The steepest slope of a uniform reversal's energy against its polarisation, on the route where it's least, against the coercive fields along c of (111) HfO2 films with Ce, Y or Zr: 7.7 times as large on 5 values (mark 50%). This missed our marks. Films switch by nuclei and moving walls.", "Barriers have no measured values. Other dopants weren't checked, nor the effects of vacancies or strain.", "VASP's r²SCAN+rVV10 differs by 4% on 22 barriers (of 74 meV per formula unit on average).", "In undoped crystals, on 24 barriers (of 106 meV per formula unit on average), the differences from the RPA are 5% for r²SCAN+rVV10, 7% for r²SCAN, 5% for PBEsol, 9% for LDA and 12% for HSE06.", "The free path is searched twice, the second time harder, and the lower sound one is kept. ", "Our DFT code warns that the Berry phases' mesh is coarse, but 2×2×4 k-points changed 15 polarisations by 0.3% at most.", "Another quasi-random arrangement of the dopants changed 48 uniform barriers by 11% on average, and 37 meV per formula unit at most."], "doubts": ["Some of these results are doubtful; see the notes after them."], "starting_state": {"r²SCAN+rVV10": {"a_b_c_A": [5.289, 5.093, 5.123], "volume_per_cation_site_A3": 34.5, "by_element": {"Ce": {"coordination": 6.7, "bond_A": 2.269, "bader_charge_e": 2.41}, "Hf": {"coordination": 6.8, "bond_A": 2.137, "bader_charge_e": 2.73}, "Zr": {"coordination": 6.7, "bond_A": 2.149, "bader_charge_e": 2.69}, "O": {"coordination": 3.4, "bond_A": 2.153, "bader_charge_e": -1.34}}, "mean_anion_shifts_from_fluorite_A": {"tetragonal_along_a": 0.343, "polar_along_c": 0.267, "antipolar_along_c": 0.269}}, "gap_eV": {"r²SCAN+rVV10": 2.3, "HSE06": 3.87}}, "uniform_reversal": {"by the tetragonal structure": {"motion": "The threefold oxygens go back through their fluorite sites, and the same layers end polar.", "barrier_meV_per_formula_unit": {"r²SCAN+rVV10": 40.6, "r²SCAN": 46.8, "PBEsol": 36.4, "HSE06": 39.5}, "polarisation_uC_per_cm2": {"r²SCAN+rVV10": 48.5, "r²SCAN": 46.4, "PBEsol": 48.5, "LDA": 50.1}, "steepest_slope_as_a_field_there_and_back_MV_per_cm": {"r²SCAN+rVV10": [10.6, 10.0], "r²SCAN": [12.0, 11.6], "PBEsol": [9.9, 9.2]}, "reversed_state's_energy_meV_per_formula_unit": {"r²SCAN+rVV10": 3.4, "r²SCAN": 3.4, "PBEsol": 3.4, "LDA": 3.6}, "no_field": "In LDA the band takes another way, or is too irregular for one.", "r²SCAN+rVV10": {"tetragonal_minimum": "yes", "anions'_mean_travel_against_the_cations_A": 0.537, "effective_charge_of_an_anion_over_that_travel_e": -1.94, "images": {"charge_switched_uC_per_cm2": [0.0, 6.5, 12.8, 19.5, 27.6, 36.1, 47.9, 60.3, 69.3, 77.2, 83.9, 90.3, 97.0], "energy_meV_per_formula_unit": [0.0, 5.8, 19.2, 32.9, 39.4, 35.6, 30.5, 36.0, 40.4, 34.7, 21.7, 9.0, 3.4], "largest_force_left_eV_per_A": 0.03}}, "top": {"r²SCAN+rVV10": {"a_b_c_A": [5.254, 5.114, 5.125], "volume_per_cation_site_A3": 34.43, "by_element": {"Ce": {"coordination": 7.2, "bond_A": 2.287, "bader_charge_e": 2.42}, "Hf": {"coordination": 6.3, "bond_A": 2.127, "bader_charge_e": 2.73}, "Zr": {"coordination": 6.5, "bond_A": 2.148, "bader_charge_e": 2.69}, "O": {"coordination": 3.2, "bond_A": 2.152, "bader_charge_e": -1.34}}, "mean_anion_shifts_from_fluorite_A": {"tetragonal_along_a": 0.282, "polar_along_c": -0.108, "antipolar_along_c": -0.079}}, "gap_eV": {"r²SCAN+rVV10": 2.49, "HSE06": 4.0}}}, "with the layers changing roles": {"motion": "The spacer layers turn polar as the polar ones turn into spacers. Halfway is the Pbcn structure, or the tetragonal one where the antipolar shift vanishes.", "barrier_meV_per_formula_unit": {"r²SCAN+rVV10": 87.6, "r²SCAN": 59.3, "PBEsol": 84.1, "HSE06": 45.0}, "HSE06_along_the_band": {"about": "The r²SCAN+rVV10 top is image 6, where the start is 0. HSE06 was run on each inner image whose r²SCAN+rVV10 energy over the start is positive and exceeds 80% of HSE06's at that top, and its highest counts as its top. Its own path wasn't relaxed.", "energy_by_image_meV_per_formula_unit": {"2": 26.4, "3": 40.8, "4": 41.0, "5": 34.1, "6": 22.8, "7": 28.2, "8": 30.4, "9": 45.0, "10": 30.3}}, "another_way": "In r²SCAN+rVV10 this band keeps an antipolar shift halfway, as the Pbcn structure does. A second band to the same state, begun by the tetragonal structure, has a barrier of 40.0 meV per formula unit. So this route's other values aren't for the lowest way to that state.", "polarisation_uC_per_cm2": {"r²SCAN+rVV10": 48.4, "r²SCAN": 46.2, "PBEsol": 48.3, "LDA": 49.9}, "steepest_slope_as_a_field_there_and_back_MV_per_cm": {"r²SCAN+rVV10": [14.2, 13.1], "r²SCAN": [11.3, 10.6], "PBEsol": [13.6, 12.8]}, "reversed_state's_energy_meV_per_formula_unit": {"r²SCAN+rVV10": 5.1, "r²SCAN": 5.0, "PBEsol": 4.7, "LDA": 5.1}, "no_field": "In LDA the band takes another way, or is too irregular for one.", "antipolar_shift_near_halfway_A": {"r²SCAN+rVV10": 0.36, "r²SCAN": 0.34, "PBEsol": 0.34, "LDA": 0.0}, "r²SCAN+rVV10": {"anions'_mean_travel_against_the_cations_A": 0.536, "effective_charge_of_an_anion_over_that_travel_e": -1.94, "images": {"charge_switched_uC_per_cm2": [0.0, 10.1, 21.3, 31.2, 39.3, 45.6, 48.3, 47.1, 46.7, 63.5, 74.3, 86.4, 96.7], "energy_meV_per_formula_unit": [0.0, 12.1, 44.1, 70.4, 82.4, 85.3, 87.6, 85.9, 85.7, 73.9, 47.0, 16.1, 5.1], "largest_force_left_eV_per_A": 0.04}}, "top": {"r²SCAN+rVV10": {"a_b_c_A": [5.696, 5.014, 5.242], "volume_per_cation_site_A3": 37.43, "by_element": {"Ce": {"coordination": 5.8, "bond_A": 2.231, "bader_charge_e": 2.43}, "Hf": {"coordination": 5.8, "bond_A": 2.086, "bader_charge_e": 2.73}, "Zr": {"coordination": 5.8, "bond_A": 2.097, "bader_charge_e": 2.7}, "O": {"coordination": 2.9, "bond_A": 2.103, "bader_charge_e": -1.34}}, "mean_anion_shifts_from_fluorite_A": {"tetragonal_along_a": 0.549, "polar_along_c": -0.001, "antipolar_along_c": 0.362}}, "gap_eV": {"r²SCAN+rVV10": 2.45, "HSE06": 4.13}}}, "across the cation planes": {"motion": "The threefold oxygens go on through a plane of cations, by the Pbcm structure. That moves charge the opposite way to the other two routes.", "barrier_meV_per_formula_unit": {"r²SCAN+rVV10": 144.7, "r²SCAN": 157.0, "PBEsol": 148.8, "LDA": 146.7, "HSE06": 176.1}, "polarisation_uC_per_cm2": {"r²SCAN+rVV10": 70.7, "r²SCAN": 72.1, "PBEsol": 71.1, "LDA": 71.4}, "steepest_slope_as_a_field_there_and_back_MV_per_cm": {"r²SCAN+rVV10": [14.3, 14.2], "r²SCAN": [15.1, 15.2], "PBEsol": [15.0, 15.0], "LDA": [15.2, 15.4]}, "reversed_state's_energy_meV_per_formula_unit": {"r²SCAN+rVV10": 0.1, "r²SCAN": 0.1, "PBEsol": 0.2, "LDA": 0.1}, "r²SCAN+rVV10": {"anions'_mean_travel_against_the_cations_A": 0.746, "effective_charge_of_an_anion_over_that_travel_e": -2.04, "images": {"charge_switched_uC_per_cm2": [0.0, 8.2, 18.4, 32.5, 50.4, 70.5, 91.2, 109.2, 123.2, 133.3, 141.4], "energy_meV_per_formula_unit": [0.0, 8.1, 33.4, 75.9, 123.2, 144.5, 122.5, 74.8, 32.8, 8.2, 0.1], "largest_force_left_eV_per_A": 0.03}}, "top": {"r²SCAN+rVV10": {"a_b_c_A": [5.315, 5.045, 5.026], "volume_per_cation_site_A3": 33.69, "by_element": {"Ce": {"coordination": 6.6, "bond_A": 2.275, "bader_charge_e": 2.4}, "Hf": {"coordination": 6.1, "bond_A": 2.111, "bader_charge_e": 2.71}, "Zr": {"coordination": 6.1, "bond_A": 2.133, "bader_charge_e": 2.67}, "O": {"coordination": 3.0, "bond_A": 2.123, "bader_charge_e": -1.33}}, "mean_anion_shifts_from_fluorite_A": {"tetragonal_along_a": 0.371, "polar_along_c": 0.627, "antipolar_along_c": 0.627}}, "gap_eV": {"r²SCAN+rVV10": 2.28, "HSE06": 3.85}}}}, "easiest_uniform_route": {"r²SCAN+rVV10": "with the layers changing roles or by the tetragonal structure (within 2 meV)", "note": "r²SCAN+rVV10 counts the second band with the layers changing roles. The other methods have only the first bands."}, "lowest_free_path_found": {"search": "PET-MAD relaxed 14 paths, towards 3 reversed states. The one that was kept, by its r²SCAN+rVV10 top, began as the route with the layers changing roles, taken as a moving front. It has 2 high summits in PET-MAD, of which r²SCAN+rVV10 refined 2. No path began from the second, lower band with the layers changing roles, which might have led to a lower one.", "barrier_meV_per_formula_unit": {"r²SCAN+rVV10": 37.8, "r²SCAN": 38.8, "PBEsol": 33.8, "LDA": 28.0, "HSE06": 37.6}, "r²SCAN+rVV10": {"barrier_eV_per_cell": 1.21, "barrier_over_the_lowest_uniform_one": 0.94, "rows_of_oxygen_at_the_top": {"under a fifth of the way": 8, "on their way": 6, "over four fifths of the way": 2}}, "top": {"r²SCAN+rVV10": {"a_b_c_A": [5.254, 5.114, 5.125], "volume_per_cation_site_A3": 34.42, "by_element": {"Ce": {"coordination": 7.4, "bond_A": 2.293, "bader_charge_e": 2.42}, "Hf": {"coordination": 6.4, "bond_A": 2.129, "bader_charge_e": 2.73}, "Zr": {"coordination": 6.4, "bond_A": 2.147, "bader_charge_e": 2.69}, "O": {"coordination": 3.2, "bond_A": 2.153, "bader_charge_e": -1.34}}, "mean_anion_shifts_from_fluorite_A": {"tetragonal_along_a": 0.28, "polar_along_c": 0.098, "antipolar_along_c": 0.074}}, "gap_eV": {"r²SCAN+rVV10": 2.48, "HSE06": 4.0}}}, "changes": {"from": "Hf0.5Zr0.5O2, stress-free", "the barrier to uniform reversal by the tetragonal structure, in meV per formula unit": {"r²SCAN+rVV10": -21.6, "r²SCAN": -14.3, "PBEsol": -22.8, "HSE06": -19.9, "methods_agree_on_the_sign": "yes among these, but there is no value in LDA"}, "the barrier to uniform reversal with the layers changing roles, in meV per formula unit": {"r²SCAN+rVV10": -10.7, "r²SCAN": -10.8, "PBEsol": -13.2, "HSE06": -9.3, "methods_agree_on_the_sign": "yes among these, but there is no value in LDA"}, "the barrier to uniform reversal across the cation planes, in meV per formula unit": {"r²SCAN+rVV10": -3.5, "r²SCAN": -4.8, "PBEsol": -3.6, "LDA": -1.6, "HSE06": -5.4, "methods_agree_on_the_sign": "too close to tell"}, "the barrier on the lowest free path found, in meV per formula unit": {"methods_agree_on_the_sign": "yes", "note": "The two paths lead to different reversed states, by different routes, which the methods can rank differently."}, "the polarisation that reverses by the tetragonal structure, in μC/cm²": {"r²SCAN+rVV10": -5.3, "r²SCAN": -5.6, "PBEsol": -6.0, "LDA": -6.6, "methods_agree_on_the_sign": "yes"}, "the polarisation that reverses across the cation planes, in μC/cm²": {"r²SCAN+rVV10": 3.4, "r²SCAN": 3.6, "PBEsol": 4.1, "LDA": 4.7, "methods_agree_on_the_sign": "yes"}}, "r²SCAN+rVV10_structure_at_the_top_by_the_tetragonal_structure": {"cell_A": [[10.507, 0.0, 0.0], [0.0, 10.228, 0.0], [0.0, 0.0, 10.251]], "fractional_positions": {"Ce": "0.9955 0.0016 0.0204; 0.2496 0.5012 0.2667; 0.4980 0.4970 0.5189; 0.5014 0.7520 0.7712", "Hf": "0.9936 0.0040 0.5280; 0.0042 0.2536 0.7738; 0.9926 0.5010 0.5257; 0.0062 0.7497 0.2773; 0.2413 0.2442 0.5240; 0.2399 0.7436 0.5289; 0.5090 0.2427 0.2718; 0.5075 0.2472 0.7773; 0.4959 0.5025 0.0235; 0.5063 0.7498 0.2745; 0.7550 0.0057 0.7740; 0.7422 0.2484 0.0289; 0.7458 0.2487 0.5272; 0.7399 0.7460 0.0262", "Zr": "0.0050 0.2475 0.2785; 0.9927 0.5083 0.0238; 0.0036 0.7455 0.7713; 0.2542 0.9991 0.2766; 0.2572 0.0081 0.7742; 0.2436 0.2476 0.0223; 0.2533 0.5005 0.7734; 0.2470 0.7551 0.0212; 0.4958 0.0034 0.0276; 0.4935 0.0065 0.5220; 0.7579 0.0045 0.2769; 0.7580 0.5056 0.2746; 0.7561 0.5020 0.7777; 0.7481 0.7515 0.5219", "O": "0.1489 0.1269 0.1495; 0.0997 0.1126 0.3939; 0.1469 0.1135 0.6401; 0.1101 0.1270 0.8868; 0.0902 0.3713 0.1386; 0.1472 0.3597 0.3943; 0.0902 0.3642 0.6364; 0.1587 0.3676 0.8868; 0.1390 0.6282 0.1356; 0.0998 0.6208 0.3980; 0.1405 0.6129 0.6421; 0.1012 0.6192 0.8894; 0.0995 0.8688 0.1464; 0.1649 0.8602 0.3856; 0.0894 0.8606 0.6302; 0.1525 0.8699 0.8846; 0.3981 0.1317 0.1504; 0.3499 0.1289 0.4030; 0.3994 0.1273 0.6532; 0.3554 0.1381 0.8975; 0.3461 0.3872 0.1132; 0.4007 0.3732 0.3724; 0.3381 0.3753 0.6329; 0.4177 0.3947 0.8702; 0.4010 0.6351 0.1443; 0.3590 0.6445 0.3971; 0.3800 0.6270 0.6481; 0.3488 0.6276 0.9026; 0.3417 0.8884 0.1318; 0.4170 0.8956 0.3731; 0.3409 0.8840 0.6309; 0.3960 0.8927 0.8899; 0.6455 0.1158 0.1465; 0.6043 0.1202 0.3957; 0.6498 0.1189 0.6450; 0.6026 0.1191 0.8965; 0.5900 0.3606 0.1323; 0.6570 0.3655 0.3851; 0.6007 0.3586 0.6406; 0.6631 0.3621 0.8852; 0.6468 0.6159 0.1449; 0.6118 0.6244 0.3893; 0.6507 0.6214 0.6461; 0.6093 0.6150 0.9011; 0.5884 0.8599 0.1290; 0.6632 0.8638 0.3768; 0.5974 0.8708 0.6241; 0.6573 0.8725 0.8885; 0.8884 0.1414 0.1518; 0.8529 0.1310 0.4023; 0.8992 0.1358 0.6482; 0.8502 0.1387 0.8939; 0.8376 0.3936 0.1240; 0.9057 0.3873 0.3799; 0.8427 0.3890 0.6284; 0.9126 0.3932 0.8757; 0.8958 0.6351 0.1511; 0.8565 0.6315 0.3992; 0.8959 0.6323 0.6470; 0.8524 0.6337 0.9010; 0.8382 0.8832 0.1340; 0.9132 0.8878 0.3816; 0.8398 0.8944 0.6256; 0.8999 0.8850 0.8690"}}, "notes_on_the_results": {"doubts": ["In LDA the band by the tetragonal structure settled on another way than in r²SCAN+rVV10, so its top (50.4 meV per formula unit) isn't counted as this route's barrier.", "In r²SCAN+rVV10 the band with the layers changing roles turns sharply at its highest image, which thus wasn't climbing when the band ended. So that barrier is only that image's height, and may be no saddle's.", "The free path's top lies at 1.73 eV a cell in PET-MAD and 1.21 in r²SCAN+rVV10, where an atom has moved 0.55 Å from the path. So the search is a poor guide here, and it wasn't tested that this saddle still joins the two states."]}, "run_times": ["tighter r²SCAN+rVV10 relaxations of the phases in our DFT code, 12 runs (96 atoms): 52 to 181 s each on 8 vCPUs (AMD EPYC, Intel Xeon).", "one route's r²SCAN+rVV10 relaxations and elastic bands in our DFT code, with starts and steps from PET-MAD, 3 runs (96 atoms): 965 to 1,389 s each on 4 vCPUs (AMD EPYC).", "a search for paths with PET-MAD, and its r²SCAN+rVV10 saddles in our DFT code (96 atoms): 1,488 s on 8 vCPUs (AMD EPYC).", "a search for paths with PET-MAD, and its r²SCAN+rVV10 saddles in our DFT code (96 atoms): 1,257 s on 16 vCPUs (AMD EPYC).", "r²SCAN+rVV10 single points in our DFT code, with a search for lower electronic states and Bader charges (96 atoms): 1,304 s on 8 vCPUs (AMD EPYC).", "the phases, bands and saddle relaxed again in r²SCAN, in our DFT code, with steps from PET-MAD (96 atoms): 2,707 s on 4 vCPUs (AMD EPYC).", "tighter r²SCAN relaxations of the phases in our DFT code (96 atoms): 189 s on 8 vCPUs (AMD EPYC).", "r²SCAN single points in our DFT code, with a search for lower electronic states (96 atoms): 580 s on 8 vCPUs (AMD EPYC).", "the phases, bands and saddle relaxed again in PBEsol, in our DFT code, with steps from PET-MAD (96 atoms): 1,975 s on 4 vCPUs (AMD EPYC).", "tighter PBEsol relaxations of the phases in our DFT code (96 atoms): 235 s on 8 vCPUs (AMD EPYC).", "PBEsol single points in our DFT code, with a search for lower electronic states (96 atoms): 350 s on 8 vCPUs (AMD EPYC).", "the phases, bands and saddle relaxed again in LDA, in our DFT code, with steps from PET-MAD (96 atoms): 3,248 s on 4 vCPUs (AMD EPYC).", "tighter LDA relaxations of the phases in our DFT code (96 atoms): 212 s on 8 vCPUs (AMD EPYC).", "LDA single points in our DFT code, with a search for lower electronic states (96 atoms): 237 s on 16 vCPUs (AMD EPYC).", "HSE06 single points in our DFT code, with a search for lower electronic states (96 atoms): 103 s on one H200.", "r²SCAN+rVV10 single points in our DFT code, with a search for lower electronic states and Berry phases (96 atoms): 2,185 s on 8 vCPUs (AMD EPYC).", "r²SCAN single points in our DFT code, with a search for lower electronic states and Berry phases (96 atoms): 915 s on 16 vCPUs (AMD EPYC).", "PBEsol single points in our DFT code, with a search for lower electronic states and Berry phases (96 atoms): 603 s on 16 vCPUs (AMD EPYC).", "LDA single points in our DFT code, with a search for lower electronic states and Berry phases (96 atoms): 548 s on 16 vCPUs (AMD EPYC).", "r²SCAN+rVV10 single points in our DFT code, with a search for lower electronic states, 2 runs (96 atoms): 195 to 196 s each on 8 vCPUs (AMD EPYC).", "one route's r²SCAN+rVV10 relaxations and elastic bands in our DFT code, with starts and steps from PET-MAD (96 atoms): 1,151 s on 8 vCPUs (Intel Xeon).", "r²SCAN+rVV10 single points in our DFT code, with a search for lower electronic states (96 atoms): 370 s on 16 vCPUs (Intel Xeon).", "HSE06 single points in our DFT code, with a search for lower electronic states (96 atoms): 129 s on one H100."]}